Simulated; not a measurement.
{"formula": "NbAu2", "space_group": "P6/mmm", "property": "relaxed structure and ground state", "method": {"name": "vdW-DF2", "program": "VASP 6.6.1", "in_general": "The crystal is relaxed with density functional theory in VASP, a plane-wave PAW code, using vdW-DF2, a nonlocal van der Waals functional, with spin. DFT starts from a learned potential's guess (PET-MAD or PET-OMat) where that lies near the starting structure, and from the starting structure too where the guess goes far. A few collinear magnetic orders are tried wherever a moment survives, and the relaxation keeps the starting symmetry unless such an order lowers it. All this is at 0 K, for perfectly ordered crystals, without zero-point energy, spin–orbit coupling or a Hubbard U. VASP gives the energies, forces and stresses, and our own optimiser moves the atoms and the cell, with the stress corrected for the finite cutoff."}, "values": {"volume_Å3_per_atom": 19.31, "density_g_per_cm3": 13.96, "formation_energy_eV_per_atom": -0.039, "band_gap_eV": 0.0, "magnetic_order": "none"}, "structure": {"cell": {"a": 4.847, "c": 2.847}, "sites": [["Nb", "1a", 0, 0, 0], ["Au", "2d", "1/3", "2/3", 0.5]], "relaxed_in": "vdW-DF2", "starting_structure": "a measured one from the Crystallography Open Database", "before_relaxation": {"space_group": "P6/mmm", "cell": {"a": 4.61, "c": 2.72}, "sites": [["Nb", "1a", 0, 0, 0], ["Au", "2d", "1/3", "2/3", 0.5]]}}, "measured": ["Measured at an unlisted temperature: a = 4.610 Å and c = 2.720 Å (Naturwissenschaften 47, 512, 1960; COD 1510446). The relaxed volume is 15.7% larger."], "notes_on_the_results": {"notes": ["Relaxed NbAu₂: space group P6/mmm, 3 atoms in the primitive cell, 19.31 Å³ per atom, 13.96 g/cm³", "Neighbours: Nb has 2 Nb at 2.85 Å (180° apart) and 12 Au at 3.14 Å. Au has 5 Au (3 at 2.80 and 2 at 2.85 Å) and 6 Nb at 3.14 Å.", "Formation energy: −0.039 eV per atom, from bcc Nb (space group Im-3m) and fcc Au (space group Fm-3m).", "Magnetism: no moments. No lower state came from starting with parallel spins.", "Band gap (vdW-DF2): none, so it is a metal. The density of states at the Fermi level, averaged over about 0.1 eV, is 0.33 per eV per atom."]}, "run_times": {"this_calculation": ["VASP, vdW-DF2 single point, 3 runs (3 atoms, light settings): from 23 s (539 k-points) to 46 s (112 k-points, spin-polarised) on 16 vCPUs, summing to 1.7 min.", "The learned potential PET-OMat, finite-difference Hessian to precondition DFT's relaxation, 2 runs (3 atoms): 10 s each on 4 vCPUs (AMD EPYC).", "VASP, vdW-DF2 relaxation, 2 runs (3 atoms): 98 s (539 k-points, 4 steps) and 2.5 min (2,299 k-points, 3 steps) on 16 vCPUs (Intel Xeon).", "VASP, vdW-DF2 single point with band energies (3 atoms, 896 k-points, bands at 180 k-points): 54 s on 16 vCPUs (Intel Xeon).", "Together these used 1.8 vCPU-hours."]}}